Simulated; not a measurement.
{"formula": "MoPd2Au", "space_group": "P4/mmm", "property": "electron–phonon coupling and superconductivity", "method": {"name": "Harmonic phonons and their coupling to the electrons by linear response in PBEsol, with spin–orbit coupling, and then the isotropic Eliashberg equations, with an assumed μ* of 0.13, the conventional value (arXiv:cond-mat/9604124), which we take at the phonons' root mean square energy", "program": "dft", "known_error": "In our tests on 11 heavy superconductors it gave 0.4 to 3.4 times the measured transition temperatures, and typically 0.8 times."}, "notes": ["The mesh of phonons stands for a supercell 12 Å wide. The electrons' smearing of 0.4 eV, with which the phonons were calculated, can hide a weak charge-density wave. For the sums over the Fermi surface, the phonons and their coupling were interpolated onto a much denser mesh.", "A transition temperature of zero means that none was found down to 0.1 K.", "Our own script gets the gap at 0 K, which is Δ and not 2Δ, from the isotropic transition by Mitrović's fit, the coherence length from that gap, and the penetration depth from λ and the plasma energy, as means over directions for a crystal without defects.", "It's in PBEsol since we don't run r²SCAN's linear response with spin–orbit coupling."], "caution": "Some of these results are doubtful; see the notes after them.", "structure": {"cell": {"a": 2.769, "c": 8.123}, "sites": [["Mo", "1a", 0, 0, 0], ["Pd", "2h", 0.5, 0.5, 0.2358], ["Au", "1b", 0, 0, 0.5]], "relaxed_in": "r²SCAN", "starting_structure": "a calculated one from the Open Quantum Materials Database"}, "values": {"electron_phonon_coupling_lambda": 0.37, "lambda_by_the_element_that_moves": {"Mo": 0.16, "Pd": 0.15, "Au": 0.06}, "three_lowest_branches_share_of_lambda_percent": 46, "most_strongly_coupled_share_of_the_zone_that_gives_half_of_lambda_percent": 28, "superconducting_temperature_K": 0.14, "superconducting_temperature_at_other_mu_star_K": {"0.10": 0.39, "0.16": 0}, "superconducting_temperature_anisotropic_K": 2.0, "superconducting_temperature_by_mcmillans_formula_K": 0.16, "superconducting_temperature_by_allen_and_dynes_formula_K": 0.16, "superconducting_gap_meV": 0.021, "gap_spread_percent": 310, "london_penetration_depth_nm": 37, "coherence_length_nm": 4600, "sommerfeld_coefficient_with_phonon_enhancement_mJ_per_K2_per_mol_of_formula_units": 7.4, "states_of_both_spins_at_fermi_level_per_eV_per_atom": 0.57, "plasma_energy_eV": 6.2, "root_mean_square_fermi_speed_1e6_m_per_s": 0.63, "coupling_weighted_logarithmic_mean_phonon_energy_meV": 15, "coupling_weighted_root_mean_square_phonon_energy_meV": 17, "lambda_times_mean_square_phonon_energy_meV2": 110, "phonon_energy_below_which_half_of_lambda_lies_meV": 15, "highest_phonon_energy_meV": 29}, "ground_state": {"method": "r²SCAN", "program": "dft", "energy_above_hull_meV_per_atom": 0, "magnetic_order": "none"}, "notes_on_the_results": {"notes": ["A separate calculation in r²SCAN, without spin–orbit coupling, found an imaginary harmonic phonon, of 8.1i meV. So the crystal may distort, or its softest phonons may depend much on the method or the meshes, and these values may be well off.", "The values aren't for the structure given, but for the one to which it relaxes again in PBEsol without spin–orbit coupling, where its volume is 2.4% smaller.", "The anisotropic transition temperature is from equations that let the gap vary over the Fermi surface, and follow the density of states away from the Fermi level. At a quarter of that temperature, the middle 90% of the states at the Fermi level have gaps of 0.01 to 0.40 meV, a spread of 312% of their mean.", "With an eighth of the points on the mesh for the Fermi surface, λ comes out 1% lower, and the transition within 0.1 K. The full mesh's density of states is within 3% of the converged one. The phonons' own mesh wasn't refined. At q = (0, 0, 0.5), q = (0.5, 0, 0), q = (0.5, 0, 0.5) and q = (0.5, 0.5, 0) in the reciprocal axes of the cell that is given, where a distortion would double the primitive cell, the phonons are merely interpolated, so an instability there could be missed.", "A run warned that the anisotropic equations gave gaps of both signs. An assumed μ* can then stand for too little repulsion, so their transition temperature may be too high.", "The anisotropic transition temperature is over three times the isotropic one. It and the gaps' spread may rest on the coupling between a few states, which the mesh may not resolve."]}, "run_times": {"this_property": ["PBEsol single point (4 atoms, 128 k-points): 4 s on 4 vCPUs (Intel Xeon).", "PBEsol relaxation, 2 runs (4 atoms, 5 steps): 8 s (588 k-points) and 35 s (3,468 k-points) on 4 vCPUs (Intel Xeon).", "PBEsol+SOC DFPT electron–phonon coupling with its ground state, Boltzmann resistivity and Eliashberg equations (4 atoms, 486 k-points, 18-point q-mesh, 18,000-point fine k- and q-mesh): 4.0 h on 60 vCPUs (Intel Xeon).", "Together these used 237 vCPU-hours."]}}